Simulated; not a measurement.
{"kind": "the pinning of a ferroelectric domain wall by a point defect", "material": "ZrO₂", "phase": "the polar orthorhombic phase (Pca2₁), with its long axis a, its polar and spacer layers of oxygen stacked along b, and its polar axis c. Its non-polar parent is taken as the cubic fluorite", "condition": "on its own relaxed lattice", "wall": "180° wall on (010), with the tetragonal pattern reversed and the polar layers in register, which is locally Pbca", "domains": "B is A under the operation (a,b,−c) about a cation's site of the cubic fluorite. The tetragonal pattern is the oxygen columns' alternating shift along a.", "route": "As the wall moves, the threefold oxygens pass through the cations' plane, into the next tetrahedron along c. A layer that is half switched shears towards the monoclinic phase, and isn't counted as a form of this wall.", "defect": "Mg in place of Zr, with a charge of −2", "site": "at (0, 0, 0) of the non-polar parent's cell", "method": "Plane-wave PAW DFT at 0 K, with no applied field and no zero-point energy, in our DFT code, whose builds are named with the runs below. The main method is r²SCAN+rVV10, on whose forces the structures were relaxed. The periodic cell has 168 sites and two walls, and is 35 Å long. Its vectors are held at the clean cell's, midway through a step. The defect repeats every 7.3 Å along the wall, one to 54 Å², and every energy is for that area. A uniform background balances its charge, with no correction. Its images make a charged sheet, whose field can attract a wall that is more polarisable than a domain. One wall was put at 4 places, 5.1 Å apart. At each, the defect began on its own site, wherever the switching had carried that, and its diffusion wasn't searched. Deep in a domain the defect lies 11.4 Å or more from either wall. Each time DFT relaxed it, the learned potential PET-MAD then relaxed 11 shaken copies, and DFT tried the lowest other forms that it found, and those from the wall's other places, if any. PET-MAD also relaxed up to 8 starts each time with one nearby oxygen moved by about 1 Å. DFT tried up to three low forms from those, and any like forms from the other places, short of a hop, which lowered none of the structures. A wall's stated distance leaves out any slide or lean of under a fifth of a step. At its lowest place, the host's moves and any empty site count from a clean cell whose wall lies only about there, which can shift them by 0.1 Å or more. A climbing elastic band joins each place to the next. It began on the clean wall's path, and on another too where PET-MAD found a lower one from other orders of the moving rows. The values in r²SCAN, PBEsol, LDA and HSE06 are single points on the main method's structures, stretched to each one's own lattice, which tend to agree better than separate relaxations would. Our DFT code's energies are on a shifted 2×2×1 k-mesh, at a cutoff of 540 eV (510 in HSE06). Its search for lower electronic states was on for each of those points, which were closed shells, without spin.", "numerical_checks": "For 55 cases in AlN, GaN and ZnO, a cell of 1.5 or 2 times the area, with longer columns, changed 54 bindings by 0.012 eV on average (7% of their mean size, and 0.15 eV at most, though some under 0.04 eV rose by half or more), and one by 0.22 eV, or 46% (GaN's N vacancy with a charge of +3, which took another form in the wider cell). But the barrier through the defect, less the clean wall's, fell in 46 of the 47 that have one, on average by about 100% of its mean size, and in nine enough to change its sign. For three defects in PbTiO₃, at 2.25 times the area, those two changes were 27% and 87%. For six at HfO₂'s Pbca wall, at twice the area, they were 7% and 104%, and for a charged vacancy the second changed sign. At another of HfO₂'s (010) walls three bindings fell by 8 to 38%, most for a charged vacancy that had held the wall partway through a step. So barriers, and such bindings, hold only for the cell that is named. Other walls of fluorites, and the niobates, hadn't been compared so. In 16 cases VASP's bindings on the same structures differed by 4% on average. Three times as many shaken copies changed none of 15 defects in AlN, HfO₂ and PbTiO₃ by over 1 meV, but shakes can miss a lower form altogether. Only fluorites can have had such starts, and the method says if they did. ", "series": ["The 180° wall on (010), with the tetragonal pattern reversed and the polar layers in register, which is locally Pbca, moving so that the threefold oxygens pass through the cations' plane, into the next tetrahedron along c, in ZrO₂, on its own relaxed lattice, with a defect at (0, 0, 0) of the non-polar parent's cell, in a supercell of 168 sites, changing the defect", "The 180° wall on (010), with the tetragonal pattern reversed and the polar layers in register, which is locally Pbca, moving so that the threefold oxygens pass through the cations' plane, into the next tetrahedron along c, with Mg in place of a cation, with a charge of −2, at (0, 0, 0) of the non-polar parent's cell, in a supercell of 168 sites, changing the crystal"], "lab_check": "No measured wall energy, barrier or binding energy was found for HfO₂ or ZrO₂, so these values are unchecked. Of the first twelve 180° walls calculated in Hf₀.₅Zr₀.₅O₂, the main method's lowest is the one that is locally Pbca, which is the one that has been imaged (PMC8814215). That is a weak test, since earlier calculations agree. A preprint's line scans find more La at two of HfO₂'s walls than in the domains (arXiv:2603.15041), and our mark, set beforehand, was that La paired with a vacancy binds by over 0.05 eV at more than half of the walls. It does so at four of the six that were calculated, one of them by only 0.07 eV, and the other two give no binding, since the vacancy hops. That too is weak, as it tests only a sign, and our rule for telling a hop was settled after those runs.", "frame": "The wall lies in the xy plane, with the domain A above it and B below, and a step moves it upwards, so that B grows. From the non-polar parent, A's cations are shifted against its anions towards +x, and B's towards −x, and at a 90° wall both towards +z as well. A row is a line of atoms along x.", "meanings": "The binding energy is how far the lowest of the wall's places lies below the defect deep in the domain that it prefers. It's about zero or negative for a defect that repels the wall. The highest climb is the largest rise from any place to a later one as the wall passes, where steps beyond those calculated are taken to have the clean barrier.", "binding_energy_eV": {"r²SCAN+rVV10": 0.039, "r²SCAN": 0.042, "PBEsol": 0.039, "LDA": 0.035, "HSE06": 0.045}, "energy_deep_in_B_less_that_deep_in_A_eV": {"r²SCAN+rVV10": 0.001, "r²SCAN": 0.001, "PBEsol": 0.0, "LDA": 0.001, "HSE06": 0.001}, "clean_wall's_barrier_eV": {"r²SCAN+rVV10": 0.656, "r²SCAN": 0.688, "PBEsol": 0.65, "LDA": 0.69, "HSE06": 0.768}, "barrier_of_the_step_through_the_defect_upwards_and_downwards_eV": {"r²SCAN+rVV10": [0.771, 0.721], "r²SCAN": [0.818, 0.774], "PBEsol": [0.772, 0.728], "LDA": [0.789, 0.738], "HSE06": [0.906, 0.867]}, "highest_climb_to_pass_the_defect_upwards_and_downwards_eV": {"r²SCAN+rVV10": [0.771, 0.739], "r²SCAN": [0.818, 0.784], "PBEsol": [0.772, 0.74], "LDA": [0.799, 0.77], "HSE06": [0.906, 0.87]}, "agreement": "The methods agree on the sign of the defect's binding energy to the wall, and span 22% of the largest value. The methods agree on the sign of the barrier of the step through the defect, as the mean of its two directions, less the clean wall's, and span 38% of the largest value. The methods agree on the sign of the highest climb to pass the defect, in the harder direction, less the clean wall's barrier, and span 21% of the largest value.", "as_the_wall_passes": {"states": ["defect deep in A", "wall 8.8 Å below the defect", "top of band 1", "wall 3.8 Å below the defect", "top of band 2", "wall 1.2 Å above the defect", "top of band 3", "wall 6.3 Å above the defect", "defect deep in B"], "energies_eV": {"r²SCAN+rVV10": [0.0, -0.004, 0.671, -0.039, 0.732, 0.011, 0.729, -0.008, 0.001], "r²SCAN": [0.0, -0.004, 0.705, -0.042, 0.776, 0.002, 0.758, -0.008, 0.001], "PBEsol": [0.0, -0.004, 0.667, -0.039, 0.733, 0.005, 0.721, -0.007, 0.0], "LDA": [0.0, -0.003, 0.708, -0.035, 0.754, 0.016, 0.764, -0.006, 0.001], "HSE06": [0.0, -0.004, 0.789, -0.045, 0.861, -0.006, 0.84, -0.009, 0.001]}}, "in_r²SCAN+rVV10": {"clean_wall_energy_mJ_per_m2": -23, "single_domain": {"lattice_Å": {"a": 5.271, "b": 5.06, "c": 5.083}, "change_of_polarisation_as_the_wall_passes_by_Berry_phases_µC_per_cm2": 132.8}, "deep_in_A": {"Mg in place of Zr": {"distances_to_the_nearest_counter_ions_Å": [2.05, 2.13, 2.14, 2.15, 2.23, 2.34, 2.46, 3.28], "Bader_charge": 1.78}, "furthest_move_of_a_host_atom": "O, by 0.14 Å"}, "deep_in_B": {"Mg in place of Zr": {"distances_to_the_nearest_counter_ions_Å": [2.05, 2.13, 2.14, 2.15, 2.23, 2.33, 2.46, 3.28], "Bader_charge": 1.78}, "furthest_move_of_a_host_atom": "O, by 0.14 Å"}, "at_the_lowest_of_the_wall's_places": {"Mg in place of Zr": {"distances_to_the_nearest_counter_ions_Å": [2.05, 2.12, 2.14, 2.16, 2.22, 2.37, 2.47, 3.32], "Bader_charge": 1.78}, "furthest_move_of_a_host_atom": "O, by 0.13 Å"}}, "from_the_last_filled_level_to_the_first_empty_one_on_the_k-mesh_deep_in_A_deep_in_B_and_at_the_lowest_place_eV": {"about": "The charged sheet bends the bands across this cell, which can narrow these by 1 eV or more, and in a squat cell its images can widen them. So they're neither the crystal's gap nor a lone defect's level.", "r²SCAN+rVV10": [3.71, 3.71, 3.75], "HSE06": [4.72, 4.72, 4.76], "with_the_walls_and_no_defect": {"r²SCAN+rVV10": 4.53, "HSE06": 5.66}}, "structure_in_r²SCAN+rVV10": {"about": "The atoms within 3.9 Å of the defect at the lowest of the wall's places, in Å from it.", "atoms": ["Mg 0.000 0.000 0.000", "O 0.759 -0.873 -1.699", "O -1.125 -1.485 1.021", "O 0.784 1.780 -0.900", "O -1.909 0.469 -0.896", "O -1.151 1.198 1.465", "O 1.436 1.107 1.522", "O 1.459 -1.650 1.109", "Zr -2.407 2.250 0.098", "O -1.824 -2.183 -1.706", "Zr -2.351 -0.379 2.336", "Zr 2.649 2.232 0.088", "O 3.336 0.466 -0.892", "Zr 0.149 2.579 2.362", "Zr 0.136 -2.653 2.347", "Zr 2.641 -0.368 2.345", "Zr -2.449 -0.371 -2.593", "O 0.818 -0.898 3.432", "Zr 0.111 2.588 -2.568", "Zr 0.098 -2.607 -2.566", "O 0.727 -3.485 -0.859", "Zr 2.603 -0.386 -2.568", "Zr -2.434 -3.040 0.088"]}, "run_times": ["r²SCAN+rVV10 relaxation of the unit cell in our DFT code, with starts or steps proposed by the learned potential PET-MAD, and its Berry phases (12 atoms): 42 s on 8 vCPUs (AMD EPYC).", "r²SCAN+rVV10 relaxations and elastic bands of a clean wall in our DFT code, with starts or steps proposed by the learned potential PET-MAD and a rough term for long-range fields (84 atoms): 971 s on 16 vCPUs (AMD EPYC).", "r²SCAN+rVV10 single points in our DFT code, with a search for lower electronic states, 3 runs (84 to 168 atoms): 196 to 1,123 s each on 16 vCPUs (AMD EPYC, Intel Xeon).", "r²SCAN+rVV10 relaxations and elastic bands of the clean wall in the defect's cell, in our DFT code, with starts or steps proposed by the learned potential PET-MAD (168 atoms): 1,750 s on 16 vCPUs (AMD EPYC).", "r²SCAN+rVV10 relaxations of the defect with the wall at one place, in our DFT code, with starts or steps proposed by the learned potential PET-MAD, 6 runs (168 atoms): 201 to 685 s each on 16 vCPUs (AMD EPYC, Intel Xeon).", "r²SCAN+rVV10 relaxations in our DFT code, where the defect's forms at the wall's places differed, from each other's: 6 s on 16 vCPUs (Intel Xeon).", "a search by the learned potential PET-MAD for forms of the defect with one anion moved far, and r²SCAN+rVV10 relaxations in our DFT code of any low ones, 6 runs: 70 to 115 s each on 16 vCPUs (AMD EPYC, Intel Xeon).", "r²SCAN+rVV10 elastic bands of one step of the wall, in our DFT code, with starts or steps proposed by the learned potential PET-MAD, 3 runs (168 atoms): 1,055 to 1,985 s each on 16 vCPUs (AMD EPYC, Intel Xeon).", "r²SCAN relaxation of the unit cell in our DFT code, with starts or steps proposed by the learned potential PET-MAD, and its Berry phases (12 atoms): 49 s on 8 vCPUs (AMD EPYC).", "r²SCAN single points in our DFT code, with a search for lower electronic states, 2 runs (168 atoms): 416 to 1,170 s each on 16 vCPUs (AMD EPYC).", "PBEsol relaxation of the unit cell in our DFT code, with starts or steps proposed by the learned potential PET-MAD, and its Berry phases (12 atoms): 51 s on 8 vCPUs (AMD EPYC).", "PBEsol single points in our DFT code, with a search for lower electronic states, 2 runs (168 atoms): 216 to 243 s each on 16 vCPUs (Intel Xeon).", "LDA relaxation of the unit cell in our DFT code, with starts or steps proposed by the learned potential PET-MAD, and its Berry phases (12 atoms): 42 s on 8 vCPUs (AMD EPYC).", "LDA single points in our DFT code, with a search for lower electronic states, 2 runs (168 atoms): 200 to 222 s each on 16 vCPUs (AMD EPYC).", "HSE06 relaxation of the unit cell in our DFT code, with starts or steps proposed by the learned potential PET-MAD (12 atoms): 51 s on 8 vCPUs (AMD EPYC).", "HSE06 single points in our DFT code, with a search for lower electronic states, 2 runs (168 atoms): 2,705 to 6,321 s each on 16 vCPUs (AMD EPYC, Intel Xeon)."]}